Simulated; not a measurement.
{"material": "amorphous Si₀.₉Sr₀.₁O₁.₉ on GaN", "family": "amorphous insulators on GaN and silicon carbide", "design": {"channel": "GaN", "host": "Si", "guest": "Sr", "share": 0.1, "nitrogen": 0}, "what": "band alignment of amorphous Si₀.₉Sr₀.₁O₁.₉ on GaN(0001)", "method": "The line-up is the mean of 10 stacks in r²SCAN, and the insulator's edges are the median of 6 vibrating cells in dielectric-dependent PBE0. All were quenched with the learned potential PET-MAD. The channel's edges are HSE06's, with spin–orbit coupling. The code is our DFT code, but for the channel's lattice and spin–orbit shift and the permittivity, which are VASP's. The interfaces are abrupt, with no interlayer. A stack has a gap if r²SCAN gives it over 0.3 eV at its one k-point. The others are averaged in, and the barriers are unsound if they are the majority. The optical permittivity is from r²SCAN in VASP.", "check_against_measurements": {"summary": "Barriers for holes were compared with 18 photoemission values from three groups, mostly of simple oxides on GaN. A change of insulator within one group's values was 0.63 eV off, against 1.03 eV for predicting no change, but among the metal oxides alone it was hardly better than predicting no change. Barriers for electrons failed the same check (1.6 eV off, no better than no change), and oxynitrides, the interface's own dipole and the other properties are unchecked.", "properties": {"barrier for holes": {"bar": "missed, with an error in a change of 0.63 eV, where 0.5 was allowed and predicting no change gives 1.03", "least_change_taken_as_resolved": "0.65 eV"}}, "failed": {"barrier for electrons": "an error in a change of 1.63 eV, against a bar of 0.50 and 1.60 for predicting no change"}}, "known_limit": "Against 12 measured cases on GaN and SiC, ten of this method's conduction edges were within about 0.8 eV, as often high as low. MgO's was about 3 eV too low, and that of an oxide of Al and Ti 1.5 eV too high. So a change in the barrier for electrons between insulators was no better than predicting none.", "caveats": ["By our own rule, a cell is partly crystallised if its cations' strongest Bragg peak is over half a perfect crystal's. Glassy ones have 0.15 to 0.4 of it, and some lie between.", "The hybrid's gaps of these glasses can miss those of real films by about 2 eV either way. Silica's is 9.9 eV against a measured 8.9 (Afanas'ev and Stesmans, 2000), and MgO's barriers on GaN are 2.3 eV for holes and 0.1 for electrons, against a measured 1.2 and 2.8 (Supardan and colleagues, 2019)."], "against_photoemission": "This very pair wasn't compared. In the check's SiO₂ on GaN, the barrier for holes is within 0.1 eV of the median of 2 series of measurements (whose values span 1.2 eV). This design may miss by another amount.", "percent_of_stacks_with_a_gap": 80.0, "channel_gap_ev": 3.154, "values": {"electron_barrier_ev": 4.001, "hole_barrier_ev": 1.366, "insulator_gap_ev": 8.521, "density_g_cm3": 2.48, "optical_permittivity": 2.225}, "standard_errors_of_sampling": {"electron_barrier_ev": 0.221, "hole_barrier_ev": 0.268, "insulator_gap_ev": 0.196, "density_g_cm3": 0.044, "optical_permittivity": 0.028}, "partly_crystallised_but_counted_with_the_rest": {"stacks": "0 of 10", "cells_of_the_glass": "0 of 6"}, "definitions": "The barrier for holes is the channel's valence edge less the insulator's, and that for electrons is the insulator's conduction edge less the channel's. By our own rule, the glass's valence edge passes over one filled level for every 20 anions, which in oxides usually puts it 0.2 to 0.7 eV under the highest, and with nitrogen can put it further. Its conduction edge passes over up to as many empty levels that are spread over fewer than ten atoms.", "run_times": ["r²SCAN and HSE06 on the channel's crystal in our DFT code (4 atoms): 11 s on 16 vCPUs (Intel Xeon).", "melt, quench and vibrations of the glass with PET-MAD, 6 runs (116 atoms): 1,965 to 3,151 s each on 4 vCPUs (AMD EPYC).", "r²SCAN relaxation of the glass in our DFT code, 6 runs (116 atoms): 172 to 852 s each on 16 vCPUs (AMD EPYC, Intel Xeon).", "levels of the glass in our DFT code, once with HSE06 and twice with dielectric-dependent PBE0, 6 runs (116 atoms): 213 to 547 s each on 16 vCPUs (AMD EPYC, Intel Xeon).", "melt and quench of the insulator on the channel with PET-MAD, 10 runs (296 atoms): 1,206 to 2,821 s each on 16 vCPUs (AMD EPYC).", "r²SCAN relaxation of the stack in our DFT code, 10 runs (386 atoms): 437 to 824 s each on 16 vCPUs (AMD EPYC, Intel Xeon)."]}